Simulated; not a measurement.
{"formula": "Na4HgTl3", "space_group": "P-4m2", "property": "plasma frequency and Fermi velocity", "method": {"name": "r²SCAN", "program": "The DFT code and BoltzTraP2 26.3.1", "known_error": "In our tests on 28 metals, its plasma frequencies missed the measured ones by 13% in the median and were mostly too high, most of all in the magnets Fe and FeSn, at 1.7 and 2.6 times the measured."}, "notes": ["BoltzTraP2 interpolated the bands from 105 irreducible k-points. The sums over the Fermi surface are at 300 K, without spin–orbit coupling. The plasma frequency is Drude's, unscreened. All electrons are taken to have one mean free path λ, which isn't calculated. Correlations that make electrons heavier are left out."], "structure": {"cell": {"a": 5.209, "c": 7.513}, "sites": [["Na", "1a", 0, 0, 0], ["Na", "1c", 0.5, 0.5, 0.5], ["Na", "2g", 0, 0.5, 0.2416], ["Hg", "1b", 0.5, 0.5, 0], ["Tl", "1d", 0, 0, 0.5], ["Tl", "2g", 0, 0.5, 0.7538]], "relaxed_in": "r²SCAN", "starting_structure": "a calculated one from the Open Quantum Materials Database"}, "values": {"plasma_frequency_eV": 3.36, "rms_fermi_velocity_1e5_m_per_s": 7.15, "resistivity_times_mean_free_path_1e-16_ohm_m2": 33.3, "lowest_plasma_frequency_eV": 2.87, "highest_plasma_frequency_eV": 3.58, "resistivity_times_mean_free_path_along_best_axis_1e-16_ohm_m2": 29.1, "resistivity_times_mean_free_path_along_worst_axis_1e-16_ohm_m2": 46.8}, "ground_state": {"method": "r²SCAN", "program": "dft", "energy_above_hull_meV_per_atom": 0, "magnetic_order": "none"}, "notes_on_the_results": {"notes": ["The plasma frequency is 3.58 eV in the ab plane and 2.87 along c, with a root mean square of 3.36. On their own k-mesh, these sums have 0.22 states per eV and atom at the Fermi level.", "The resistivity times λ is 29.1 × 10⁻¹⁶ Ω m² in the ab plane and 46.8 along c, with a harmonic mean of 33.3.", "The remaining notes are on the crystal's structure and ground state.", "Spin–orbit coupling takes the ground state's density of states at the Fermi level from 0.23 to 0.28 per eV per atom."]}, "run_times": {"this_property": ["r²SCAN single point with band energies, 2 runs (8 atoms, 216 k-points): 18 s (bands at 50 k-points) and 22 s (bands at 105 k-points) on 4 vCPUs (Intel Xeon).", "r²SCAN single point with band energies (8 atoms, 216 k-points, bands at 320 k-points): 22 s on 16 vCPUs (Intel Xeon).", "BoltzTraP2, band interpolation and Boltzmann transport, 2 runs (8 atoms): 5 s (4 bands, 50 irreducible k-points) and 8 s (5 bands, 105 irreducible k-points) on 4 vCPUs (AMD EPYC).", "Together these used 9.4 vCPU-minutes."]}}